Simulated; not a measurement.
{"formula": "AgInTeSe", "space_group": "I-42d", "property": "random alloy", "of": {"alloy": "AgIn(Te1-xSex)2", "x": 0.5}, "method": {"name": "r²SCAN+rVV10 on a special quasirandom cell of 80 atoms, at 0 K and without the entropy of mixing; the gap is HSE06's without spin–orbit coupling, self-consistent on one k-point, plus what a dense mesh adds in the end members, and with degenerate band edges averaged", "program": "The DFT code, and icet 4.0 for the arrangement", "known_error": "In our tests on 14 alloys of tetrahedral semiconductors, the gap (with spin–orbit coupling, where that was calculated) was on average 0.2 eV narrower than the measured one (mostly at low temperature); outside the nitrides the bowing was on average 0.1 eV off, and usually too small; and six alloys' interaction parameters lay on average 0.03 eV from those fitted to phase diagrams, usually above."}, "notes": ["The distances are means over each shared site's 4 nearest atoms.", "The formation energy is relative to fcc Ag, fcc In, trigonal Te and trigonal Se."], "structure": {"cell": {"a": 6.293, "c": 12.27}, "sites": [["Ag", "4a", 0, 0, 0], ["In", "4b", 0, 0, 0.5], [{"Te": 0.5, "Se": 0.5}, "8d", 0.2503, 0.25, 0.125]], "relaxed_in": "r²SCAN+rVV10", "starting_structure": "one between the relaxed AgInTe2 and AgInSe2, both begun in the structure of AgInTe2, which is a measured one from the Crystallography Open Database"}, "values": {"band_gap_eV": 0.89, "band_gap_with_spin_orbit_eV": null, "gap_type": "direct", "valence_top_at": "Γ", "conduction_bottom_at": "Γ", "bowing_at_this_x_eV": 0.29, "end_members_gaps_in_this_structure_eV": {"AgInTe2": 0.99, "AgInSe2": 0.93}, "mixing_energy_meV_per_atom": 8.5, "interaction_parameter_eV_per_shared_site": 0.068, "formation_energy_eV_per_atom": -0.403, "density_g_per_cm3": 5.87, "volume_Å3_per_atom": 30.37, "volume_above_vegards_law_percent": -0.2, "mean_nearest_neighbour_distances_Å": {"Ag–Te": 2.77, "Ag–Se": 2.65, "In–Te": 2.79, "In–Se": 2.62}}, "ground_state": {"method": "r²SCAN+rVV10", "program": "dft", "energy_above_hull_meV_per_atom": 8}, "notes_on_the_results": {"notes": ["The gap with spin–orbit coupling has no value, since the coupling may have inverted r²SCAN+rVV10's bands, whose gap is 0.41 eV without it. Taken as it stands, the coupling's change of −0.11 eV would give 0.78 eV.", "The structure is the supercell's average, in AgInTe2's symmetry, and the atoms lie up to 0.34 Å from its sites. A learned potential took the relaxation's first steps, and DFT finished it.", "Another structure of this formula, one from the Materials Project in space group I2_12_12_1, lies 3 meV per atom above the crystal, which counts as a tie, and has nearly the same volume."]}, "run_times": {"this_property": ["r²SCAN+rVV10 single point, 4 runs (8 atoms): from 6 s (32 k-points, spin-polarised) to 13 s (128 k-points) on 4 vCPUs, summing to 37 s.", "r²SCAN+rVV10 relaxation (8 atoms, 75 k-points, 4 steps): 10 s on 4 vCPUs (AMD EPYC 9R45).", "r²SCAN+rVV10 single point with band energies, 2 runs (8 atoms, 5×5×5 k-mesh): 11 s (bands at 3 k-points) and 65 s (bands at 61 k-points) on 4 vCPUs.", "r²SCAN+rVV10+SOC single point with band energies, 2 runs (8 atoms, 75 k-points): 10 s (bands at 9 k-points) and 49 s (with a search for the band edges over many further k-points) on 16 vCPUs.", "The learned potential PET-MAD, first guess at the structure, which DFT may not use (8 atoms): 13 s on 4 vCPUs (AMD EPYC).", "r²SCAN+rVV10 single point, 7 runs (8 atoms): from 7 s (75 k-points, light settings) to 24 s (80 k-points) on 4 vCPUs, summing to 1.8 min.", "r²SCAN+rVV10 relaxation (8 atoms, 75 k-points, 5 steps): 14 s on 4 vCPUs (Intel Xeon).", "r²SCAN+rVV10 relaxation (80 atoms, 2×2×2 k-mesh, 5 steps): 2.9 min on 16 vCPUs (Intel Xeon).", "r²SCAN+rVV10 single point with band energies, 5 runs (8 atoms): from 8 s (10 k-points, bands at 1 k-point) to 30 s (5×5×5 k-mesh, bands at 70 k-points) on 4 vCPUs, summing to 68 s.", "r²SCAN+rVV10 single point with band energies (80 atoms, 1 k-point, bands at 1 k-point): 14 s on 16 vCPUs (AMD EPYC).", "The learned potential PET-MAD, relaxations of the shaken end members, with the choice of their supercell (80 atoms): 50 s on 4 vCPUs (AMD EPYC).", "HSE06 single point with band energies, 4 runs (8 atoms, bands at 1 k-point): from 16 s (10 k-points) to 36 s (75 k-points) on 16 vCPUs, summing to 89 s.", "icet and the learned potential PET-MAD, search for a special quasirandom structure, and its relaxation to start DFT from (80 atoms): 38 s on 4 vCPUs (AMD EPYC).", "r²SCAN+rVV10+SOC single point with band energies, 2 runs (8 atoms, 10 k-points, bands at 1 k-point): 20 to 27 s each on 4 vCPUs.", "r²SCAN+rVV10+SOC single point with band energies (80 atoms, 1 k-point, bands at 1 k-point): 62 s on 16 vCPUs (AMD EPYC).", "HSE06 single point with unfolded bands (80 atoms, 1 k-point, bands at 1 k-point): 20 min on 32 vCPUs (Intel Xeon).", "Together these used 13 vCPU-hours.", "Of these, the runs added for a random alloy's supercell (methods run: r²SCAN+rVV10, a learned potential, HSE06, r²SCAN+rVV10+SOC) used 13 vCPU-hours.", "A calculation may also rest on runs that weren't added for it.", "Its runs, timed or not, include those on its pure end members."]}}